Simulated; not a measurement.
{"formula": "ZnAl4", "space_group": "R-3m", "property": "plasma frequency and Fermi velocity", "method": {"name": "r²SCAN", "program": "The DFT code and BoltzTraP2 26.3.1", "known_error": "In our tests on 28 metals, its plasma frequencies missed the measured ones by 13% in the median and were mostly too high, most of all in the magnets Fe and FeSn, at 1.7 and 2.6 times the measured."}, "notes": ["BoltzTraP2 interpolated the bands from 765 irreducible k-points. The sums over the Fermi surface are at 300 K, without spin–orbit coupling. The plasma frequency is Drude's, unscreened. All electrons are taken to have one mean free path λ, which isn't calculated. Correlations that make electrons heavier are left out."], "structure": {"cell": {"a": 2.816, "c": 34.231}, "sites": [["Zn", "3a", 0, 0, 0], ["Al", "6c", 0, 0, 0.2006], ["Al", "6c", 0, 0, 0.3985]], "relaxed_in": "r²SCAN", "starting_structure": "a calculated one from the Alexandria database"}, "values": {"plasma_frequency_eV": 10.61, "rms_fermi_velocity_1e5_m_per_s": 14.3, "resistivity_times_mean_free_path_1e-16_ohm_m2": 6.45, "lowest_plasma_frequency_eV": 10.49, "highest_plasma_frequency_eV": 10.68, "resistivity_times_mean_free_path_along_best_axis_1e-16_ohm_m2": 6.35, "resistivity_times_mean_free_path_along_worst_axis_1e-16_ohm_m2": 6.66}, "ground_state": {"method": "r²SCAN", "program": "dft", "energy_above_hull_meV_per_atom": 17, "magnetic_order": "none"}, "notes_on_the_results": {"notes": ["The plasma frequency is 10.68 eV in the ab plane and 10.49 along c, with a root mean square of 10.61. On their own k-mesh, these sums have 0.33 states per eV and atom at the Fermi level.", "The resistivity times λ is 6.35 × 10⁻¹⁶ Ω m² in the ab plane and 6.66 along c, with a harmonic mean of 6.45."]}, "run_times": {"this_property": ["r²SCAN single point with band energies, 4 runs (5 atoms, 675 k-points): from 7 s (bands at 111 k-points) to 12 s (bands at 320 k-points) on 4 vCPUs (AMD EPYC), summing to 39 s.", "r²SCAN single point with band energies (5 atoms, 675 k-points, bands at 765 k-points): 6 s on 16 vCPUs (AMD EPYC).", "BoltzTraP2, band interpolation and Boltzmann transport, 3 runs (5 atoms, 5 bands): from 8 s (111 irreducible k-points) to 11 s (765 irreducible k-points) on 4 vCPUs (AMD EPYC), summing to 28 s.", "Together these used 6.1 vCPU-minutes."]}}